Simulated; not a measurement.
{"formula": "Cs2YbP2O7", "space_group": "Cm", "property": "effective masses", "method": {"name": "r²SCAN without spin–orbit coupling or phonons, as the bare bands' conductivity masses, averaged over each edge's carriers at 300 K", "program": "The DFT code and BoltzTraP2 26.3.1"}, "notes": ["A carrier's mass is the harmonic mean over directions.", "The distance to the next band is the least at one k-point, among the states within 0.1 eV of the edge.", "Spin–orbit coupling on its heavy atoms can change the masses markedly.", "Values are capped at 50 mₑ. A heavier mass is only rough, and the interpolation's noise can make it far too light.", "r²SCAN puts ytterbium's filled 4f states too high, so the holes here may be theirs where a real crystal's aren't.", "Coordinates of k are in the reciprocal axes of the conventional cell.", "The remaining notes are on the crystal's structure and ground state.", "r²SCAN binds trivalent Yb too weakly, by about 0.6 eV for each Yb atom beyond its usual error, and divalent YbCl₂ by 0.4, in our tests against measurement.", "r²SCAN puts ytterbium's filled 4f states too high, so the real gap may be much wider than r²SCAN's.", "With spin–orbit coupling a gap in r²SCAN is usually too narrow, so it needn't be nearer the real one than the gap without."], "caution": "Some of these results are doubtful; see the notes after them.", "structure": {"cell": {"a": 10.35, "b": 5.976, "c": 7.416, "beta": 118.63}, "sites": [["Cs", "2a", 0, 0, 0], ["Cs", "2a", 0.4298, 0, 0.3237], ["Yb", "2a", 0.2114, 0, 0.6586], ["P", "2a", 0.6358, 0, 0.9126], ["P", "2a", 0.7861, 0, 0.3979], ["O", "2a", 0.4694, 0, 0.806], ["O", "2a", 0.6751, 0, 0.152], ["O", "2a", 0.944, 0, 0.4339], ["O", "4b", 0.2024, 0.2863, 0.8795], ["O", "4b", 0.2426, 0.2875, 0.4674]], "relaxed_in": "r²SCAN", "starting_structure": "a guess, made by putting other elements into another crystal's structure, and relaxing or resizing it with learned potentials"}, "values": {"electron_mass_mₑ": 0.48, "electron_masses_by_direction_mₑ": {"normal to the ab plane": 0.43, "along b": 0.5, "along a": 0.52}, "electron_density_of_states_mass_mₑ": 0.48, "effective_density_of_conduction_states_at_300_K_per_cm3": 8.3e+18, "conduction_bottom_at": "Γ", "distance_to_the_next_conduction_band_eV": 1.11, "hole_mass_mₑ": "over 50", "hole_masses_by_direction_mₑ": {"along b": "over 50", "at 8° from c": "over 50", "at 8° from the normal to the bc plane": "over 50"}, "hole_density_of_states_mass_mₑ": "over 50", "valence_top_at": "zone-boundary point k = (0.5, 0.5, −0.5)", "distance_to_the_next_valence_band_eV": 0.0}, "ground_state": {"method": "r²SCAN", "program": "dft", "energy_above_hull_meV_per_atom": 28, "magnetic_order": "none"}, "notes_on_the_results": {"notes": ["The valence band comes within 0.02 eV of its top at Γ too.", "Holes, whose edge lies at the zone-boundary point k = (0.5, 0.5, −0.5): 230 mₑ along b, 710 at 8° from c and 1200 at 8° from the normal to the bc plane, with a harmonic mean of 460. Their band comes within 0.02 eV of that edge at Γ, where the gap counts as direct. Their density-of-states mass, with all bands and valleys, is 63 mₑ. At the edge's own wavevector, the next band lies 0.04 eV lower. Among the states within 0.1 eV of the edge, that vertical distance falls to zero.", "The gap of these bands, 0.19 eV, is well under HSE06's, 2.33, so their edges may be other states than the real ones, or have other shapes.", "The remaining notes are on the crystal's structure and ground state.", "Another structure of this formula, one built by analogy with a form of Cs₂SrP₂O₇, in space group C2/c, lies 12 meV per atom below the crystal.", "Spin–orbit coupling takes the ground state's density of states at the Fermi level from 0.00 to 1.10 per eV per atom."], "on_the_method": {"known_error": "We have no test on bands as narrow as its holes', whose masses depend strongly on the functional, and whose real carriers often hop as small polarons."}}, "run_times": {"this_property": ["r²SCAN single point with band energies, 5 runs (12 atoms, 120 k-points): from 15 s (bands at 148 k-points) to 42 s (bands at 320 k-points) on 16 vCPUs (Intel Xeon), summing to 2.0 min.", "r²SCAN single point with band energies (12 atoms, 120 k-points, bands at 46 k-points): 35 s on 4 vCPUs (Intel Xeon).", "BoltzTraP2, band interpolation and Boltzmann transport (12 atoms, 8 bands, 312 irreducible k-points): 26 s on 4 vCPUs (AMD EPYC).", "Together these used 36 vCPU-minutes."]}}